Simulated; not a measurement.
{"step": "SiCl2SiCl3* → SiCl3* + SiCl2*", "covered_by": "N*, 9 in the cell, or 7.3 a nm²", "face": "tetragonal MoSi₂(112)", "about": "Part of a network of reactions for the thermal atomic layer deposition of MoSi2 on itself. The slab was cut from the crystal at rev-vdW-DF2's lattice (a = 3.215, c = 7.867 Å), and is 8.3 Å thick, with its lowest 57% of atoms held and Si outermost. In rev-vdW-DF2 it had the lowest surface energy of 19 endings of 9 low-index faces that aren't polar, each in its smallest cell, at chemical potentials midway between those of the film's equilibria with its two neighbouring solids. In rev-vdW-DF2's tests of this slab with Cl, CO and an adatom, a finer k-mesh than the energies' moved an energy of adsorption by up to 0.02 eV (1.8%), a wider cell (where the site was the same) by 0.03 eV (2.3%), and more held layers by 0.09 eV (7.4%), where the percentages are of those energies' mean size. Its outer atoms shift off their symmetric places, in patterns that lie within 0.02 eV a cell of one another. The film is taken to be this form of the crystal, though it may grow in another, or be amorphous.", "method": "Plane-wave PAW DFT in our DFT code. rev-vdW-DF2 made the structures and vibrations, from starts that learned potentials proposed, and r²SCAN+rVV10, optB88-vdW and RPBE are single points on those structures. optB88-vdW is close kin to rev-vdW-DF2, so their agreement shows little. RPBE has no dispersion, so it binds large fragments too weakly, to the slab and to each other. A star marks what is adsorbed. Energies are electronic, with no zero-point energy unless they say so. PET-MAD ran with D3 dispersion. The slab is Mo24Si60, with its lowest 48 atoms held, in a cell of 1.24 nm² by 27.5 Å, with a dipole correction. Its k-mesh is 2×2 shifted for structures and 3×3 for energies, which are extrapolated from a Gaussian smearing of 0.2 eV. Each energy had a search for lower electronic states. rev-vdW-DF2's also tested for a magnet, and the other methods have spin only where it found one. In a bond or a structure the slab's atoms are marked (s) and the layer's (l), and z is from the slab's highest atom under the layer alone. Atoms count as bonded within 1.22 times the sum of their covalent radii plus 0.1 Å, and hollows of different stacking aren't told apart. Wavenumbers are with the slab held still, so by the reduced mass the stretch of a bond to one of its atoms is too low, by up to about half where that atom is much the lighter. The layer is held still too, so the stretch of a heavy atom's bond to one of its light atoms can be several times too low. The layer's copies are spectators, and whatever the equation names is added to them. Every structure has that same count, which stay whole on the slab but are arranged anew, and its energy is taken against the layer alone, as its own search arranged it, which needn't be the lowest way. What is added can squeeze the spectators into the rest of a small cell, which can cost more than on a wide face at this coverage. Only a metal atom that is added, bare or in a complex, may bond to spectators, and not if one of its ligands is their like. Any other bond to one counts as another species, and so as another step. Whether such a layer would form, or last at a process's temperature, isn't tested here. Each reactant and product is at its lowest found, in a cell of its own with the whole layer.", "the_layer_alone_in_rev-vdW-DF2": {"copies_by_their_bonds": {"N to 1 Mo and 2 Si": 7, "N to 3 Si": 2}, "it_rebuilds_the_face": "It moves atoms of the slab by up to about 1.4 Å."}, "search": "The learned potential PET-MAD began 18 scans and 40 guesses with the bonds half made, tried tops in 112 further arrangements of the spectators, and refined the lowest. DFT tried 2 of its lowest paths, and a lower one may exist. Moves between sites, of the spectators too, are taken to be faster than the step.", "known_errors": ["Against 15 barriers of small molecules on Ru, Rh, Ir and NiAl, derived from measurements (three are those of functionals that match molecular beams, one of them RPBE), the mean absolute error was 0.41 eV (46% of the mean size) in rev-vdW-DF2, 0.50 (55%) in r²SCAN+rVV10, 0.35 (39%) in optB88-vdW and 0.16 (18%) in RPBE. On average rev-vdW-DF2 put the 7 from the gas 0.56 eV (77%) too low, the 5 splittings on the surface 0.29 eV (31%) too low and the 3 recombinations 0.28 eV (22%) too high. In rev-vdW-DF2, 29 differences between them of over 0.2 eV (0.87 on average) were 58% off, and 86% had the right sign. So rev-vdW-DF2 missed our pass mark (0.2 eV and 25%, with differences under 50% off and 85% right in sign). RPBE met it. Trends between faces are barely tested. No measured case had a halogen, a precursor or a large ligand, or was on Mo or a silicide.", "That check is of clean faces. Among spectators only two values were checked, water's binding among O on Ru and CO's barrier to burning among O on Rh (with 0.44 of a layer, against the measured 0.5), and the mean absolute error was 0.18 eV (20% of the mean size) in rev-vdW-DF2, 0.33 (37%) in r²SCAN+rVV10, 0.18 (21%) in optB88-vdW and 0.27 (30%) in RPBE. These are too few for a pass.", "A lower arrangement may exist. A fragment that is no step's reactant has seldom had such a start.", "It found one for 1 of the 2 that had none.", "In 14 random cases with no spin in the narrower cells, VASP's r²SCAN+rVV10 gave the saddles' heights over their two ends within 0.008 eV of this program's on average (1.0% of their mean size), and 0.04 eV at worst."], "outcome": "The top is a saddle that was converged on DFT's forces, with a negative curvature along its mode. DFT relaxations from its two sides gave the structures before and after it. Those could stop at 0.05 eV/Å, so either may be a shelf and no true minimum.", "top_above_the_reactants_eV": {"covered": {"rev-vdW-DF2": 1.42, "r²SCAN+rVV10": 1.41, "optB88-vdW": 1.46, "RPBE": 1.8, "range": "0.39 eV, 26% of their mean size (0.05 eV without RPBE)"}}, "top_above_the_products_eV": {"covered": {"rev-vdW-DF2": 1.47, "r²SCAN+rVV10": 1.37, "optB88-vdW": 1.53, "RPBE": 1.75, "range": "0.38 eV, 25% of their mean size (0.16 eV without RPBE)"}}, "reaction_energy_eV": {"covered": {"r²SCAN+rVV10": 0.04, "optB88-vdW": -0.07, "signs": "differ"}, "clean": {"rev-vdW-DF2": -0.51, "r²SCAN+rVV10": -0.58, "optB88-vdW": -0.43, "RPBE": -0.37}}, "rates": {"about": "By transition-state theory, at kT/h over the highest in free energy of the top and the two sides, with no tunnelling, diffusion or count of equivalent paths. Where two fragments meet, a constant is per site, and is to be multiplied by both coverages. The adsorbate's atoms vibrate harmonically on a rigid slab, with imaginary modes and those under 50 cm⁻¹ raised to that, which understates the entropy of what is loosely bound. They leave out the layer's own vibrations and the entropy of its arrangements.", "°C": [200, 300, 400], "forward": {"rev-vdW-DF2_zero_point_change_to_the_top_eV": -0.03, "rev-vdW-DF2_prefactor_over_the_top_at_300_°C_per_s": "2.5e+12", "log10_rate_constant_per_s": {"rev-vdW-DF2": [-2.4, 0.2, 2.1], "r²SCAN+rVV10": [-2.3, 0.3, 2.1], "optB88-vdW": [-2.9, -0.2, 1.7], "RPBE": [-6.5, -3.2, -0.8], "range": [4.2, 3.5, 2.9], "range_without_RPBE": [0.6, 0.5, 0.4]}}, "backward": {"rev-vdW-DF2_zero_point_change_to_the_top_eV": -0.02, "rev-vdW-DF2_prefactor_over_the_top_at_300_°C_per_s": "2.3e+12", "log10_rate_constant_per_s": {"rev-vdW-DF2": [-3.0, -0.3, 1.6], "r²SCAN+rVV10": [-2.0, 0.6, 2.3], "optB88-vdW": [-3.7, -0.9, 1.1], "RPBE": [-6.0, -2.8, -0.5], "range": [4.0, 3.4, 2.8], "range_without_RPBE": [1.7, 1.5, 1.2]}}}, "in_rev-vdW-DF2": {"apart": {"SiCl2SiCl3*": "Si to 1 Si", "SiCl3*": "Si to 1 Si", "SiCl2*": "Si to 2 Si"}, "along_the_path": {"before": {"eV_against_the_top_on_the_structures_mesh": -1.21, "parting_Si2–Si4_Å": 2.36, "bonded": "Si to 1 Si"}, "top": {"eV_against_the_top_on_the_structures_mesh": 0.0, "parting_Si2–Si4_Å": 2.96, "bonded": "Si to 3 Si; Si to 1 Si"}, "after": {"eV_against_the_top_on_the_structures_mesh": -0.86, "parting_Si2–Si4_Å": 3.73, "bonded": "Si to 2 Si; Si to 1 Si; Cl to 1 Si"}}, "at_the_top": {"bonds_to_the_slab_Å": {"Si2–Si(s)": [2.56, 2.59, 2.6], "Si4–Si(s)": [2.72]}, "own_bonds_Å": {"Cl1–Si2": 2.08, "Si2–Cl3": 2.08, "Si4–Cl5": 2.08, "Si4–Cl6": 2.08, "Si4–Cl7": 2.08}, "bader_charge_e": -0.23, "bader_charges_e": {"Cl1": -0.69, "Si2": 1.27, "Cl3": -0.7, "Si4": 1.99, "Cl5": -0.7, "Cl6": -0.7, "Cl7": -0.7}, "work_function_eV": {"the_layer_alone": 5.13, "with_it": 5.48}, "wavenumbers_cm-1": "57i 19 41 62 64 78 89 99 115 118 128 141 161 182 191 242 420 453 504 515 527", "to_the_nearest_spectators_Å": ["Si4–N(l) 2.72", "Cl1–N(l) 3.28", "Cl6–N(l) 3.45"], "structure_Å": "Cl1 0.00 0.00 2.32; Si2 -1.11 -1.38 1.24; Cl3 -2.61 -2.22 2.43; Si4 0.48 -3.54 2.49; Cl5 -0.64 -5.28 2.70; Cl6 2.52 -3.95 2.31; Cl7 0.37 -2.67 4.37; Si(s) -1.99 -2.35 -1.00; Si(s) -2.49 0.18 -0.25; Si(s) 0.57 -2.82 -0.13; N(l) 0.47 -4.56 -0.03; N(l) 1.91 1.72 0.28; N(l) 2.74 -6.47 -0.03"}}, "notes": ["The clean face's top is no saddle."], "doubts": ["Some of these results are doubtful; see the notes after them."], "notes_on_the_results": {"doubts": ["SiCl2SiCl3*, with the layer, moves an atom of the slab by about 1.36 Å, so it doesn't simply lie on the face as that was cut.", "In rev-vdW-DF2 1 of 5 starts of SiCl3* on the clean face didn't stay as they were. The lowest of those became SiCl2* + Cl*, 0.23 eV below the given state, which may be short-lived.", "SiCl2*, with the layer, moves an atom of the slab by about 1.38 Å, so it doesn't simply lie on the face as that was cut.", "The top, with the layer, moves an atom of the slab by about 1.3 Å, so it doesn't simply lie on the face as that was cut."]}, "run_times": ["a search for a fragment's layers with the learned potential PET-MAD (102 atoms): 1,936 s on 16 vCPUs (AMD EPYC).", "anneals by molecular dynamics, and relaxations with a learned potential, and not DFT (93 atoms): 38 s on one shared H100.", "relaxations with a learned potential, and not DFT (93 atoms): 1 s on one shared H100.", "rev-vdW-DF2 relaxation of a slab in our DFT code, 5 runs (93 atoms): 66 to 99 s each on 16 vCPUs (AMD EPYC).", "rev-vdW-DF2 single point on a slab in our DFT code, with a search for lower electronic states, 4 runs (93 to 100 atoms): 23 to 548 s each on 16 vCPUs (AMD EPYC, Intel Xeon).", "a search for a fragment's poses with the learned potential PET-MAD (91 atoms): 530 s on 16 vCPUs (AMD EPYC).", "a search for a step's saddles with the learned potential PET-MAD, 2 runs (91 to 100 atoms): 1,853 to 2,603 s each on 16 vCPUs (AMD EPYC, Intel Xeon).", "a search for a fragment's poses among spectators with the learned potential PET-MAD (100 atoms): 343 s on 16 vCPUs (AMD EPYC).", "rev-vdW-DF2 search for a saddle and its ends in our DFT code, with the learned potential PET-MAD choosing the steps (100 atoms): 1,932 s on 16 vCPUs (AMD EPYC).", "r²SCAN+rVV10 single point on a slab in our DFT code, with a search for lower electronic states, 2 runs (93 to 100 atoms): 232 to 385 s each on 16 vCPUs (AMD EPYC, Intel Xeon).", "optB88-vdW single point on a slab in our DFT code, with a search for lower electronic states, 2 runs (93 to 100 atoms): 74 to 85 s each on 16 vCPUs (Intel Xeon).", "RPBE single point on a slab in our DFT code, with a search for lower electronic states, 2 runs (93 to 100 atoms): 42 to 85 s each on 16 vCPUs (AMD EPYC, Intel Xeon).", "rev-vdW-DF2 force constants of an adsorbate by finite differences in our DFT code, 2 runs (100 atoms): 227 to 418 s each on 16 vCPUs (AMD EPYC)."]}